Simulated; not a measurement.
{"material": "amorphous SiO₂/largely crystalline HfO₂ with an oxide layer of 75% Al and 25% Gd", "family": "dipole layers between amorphous silica and largely crystalline hafnia", "design": {"dopant": "Al", "codopant": "Gd", "share": 25}, "added_cations_1e14_per_cm2": {"Al": 5.44, "Gd": 1.81}, "method": "Learned potentials made this structure. NEP89 quenched the two films, and PET-MAD relaxed them, and then, with every mass set to 25 u, melted the middle of the stack at 5000 K, held it at 3200 K for 4.5 ps, cooled it to 1400 K in 9 ps and then to 100 K, and relaxed it. r²SCAN in VASP at 420 eV (PAW, Γ point, dipole correction) then relaxed it for up to 12 steps, towards 0.12 eV/Å. Atoms tagged 0 stayed where the potentials put them, and those tagged 2 moved as one body. A threshold shift is the vacuum step of a blank, which is the same stack with a layer of HfO₂, less this stack's. The learned potential is poor for open 4f shells, so it melted Y in place of Gd, and only the DFT relaxation tells the two apart. There Gd is trivalent, with its 4f electrons held in the core, so their levels are left out of the gap. Our DFT code has no PAW file of Eu, Gd or Yb with 4f in the core, so VASP calculated these cells. The undoped ones are our DFT code's.", "check_against_measurements": "This method missed its check: for six elements, differences between mean shifts were 0.32 V off, where 0.25 was allowed and predicting no change gives 0.44. That supports a large change's direction, and not its size. The other quantities are unchecked. Measured with Al alone, in other stacks: +40 mV for each 10¹⁴/cm² (Suarez-Segovia et al., IEEE Electron Device Letters), and +0.12 V for 0.56 nm of its oxide (Zheng et al., IEEE Transactions on Electron Devices, 2022). Measured with Gd alone, in other stacks: about −0.35 V from a cap of unknown dose, though +0.11 V without the gate's silicon overlayer (Caraveo-Frescas et al., Applied Physics Letters, 2012).", "limits": "There is no silicon channel, gate metal or fixed charge, and the layer was put at the interface by hand. The potentials have no explicit long-range electrostatics. PET-MAD's energies favour large dipoles more than r²SCAN's do, so it probably exaggerates differences between layers. The slab's free faces can set its gap. The melt's height is fixed by an assumed volume for each oxide, which the added thickness mostly repeats.", "note": "This is one small glass. Its step scatters from glass to glass by 0.6 to 1.2 V, depending on the layer, so only the mean of many is a prediction. A state's shares are of its weight inside VASP's PAW spheres, and another division would give other shares.", "zero_of_the_shifts": "The blank only adds HfO₂ to HfO₂, which should shift nothing, yet its vacuum step lies 0.26 ± 0.05 V from that of the stack with no layer, for an unknown cause. So the zero of these shifts is unsure by about that much, and those from the blank were mostly more negative than the measured ones. This layer's mean shift is negative from the blank and positive from the stack with no layer, so the calculation doesn't show which way it moves a threshold.", "threshold_shift_of_all_cells_V": {"mean": -0.094, "standard_error": 0.076, "cells": 127, "mean_from_the_stack_with_no_layer": 0.171}, "r2SCAN": {"vacuum_step_hafnia_less_silica_eV": -2.631, "slab_gap_eV": 3.211, "highest_filled_state_shares": {"O": 0.98, "Si": 0.01, "Hf": 0.0, "Gd": 0.01, "Al": 0.0}, "lowest_empty_state_shares": {"O": 0.15, "Si": 0.0, "Hf": 0.85, "Gd": 0.0, "Al": 0.0}, "threshold_shift_V": 1.013, "largest_force_left_eV_per_angstrom": 0.113, "dopants": {"Al": {"effective_coordination_number": 3.84, "oxygen_bond_angstrom": 1.757, "share_of_its_oxygens_on_Si": 0.56, "share_of_its_oxygens_on_Hf": 0.33}, "Gd": {"effective_coordination_number": 4.41, "oxygen_bond_angstrom": 2.278, "share_of_its_oxygens_on_Si": 0.75, "share_of_its_oxygens_on_Hf": 0.42}}, "Si_O_Si_bridges": 40, "oxygens_on_one_Si": 16, "O_O_bonds": 0}, "structure_from_the_learned_potentials": {"cell_angstrom": [10.5, 10.5, 29.0], "elements": "O O O O Si O Si O O O O O Si O O Si Si Si O Si Si O O O Si O Si O O Si O O O Si O O O O O Si Si O O Si O O O O O Si Si O O O O O O Si Si O Si O O O Si Si O O Si O O Si O O Hf Hf O O O O O O O O O Hf Hf O Hf O Hf Hf Hf Hf O O Hf O Hf O O O O O O O O Hf Hf O Hf Hf Hf O O O Hf O O O O O O Hf O Hf O O O O O O Hf Hf O O O Hf O O O O Hf Hf Gd Al O O O Al O Al Al Gd O Al Al O O O O O O O", "tags": "10110000110111101011100100001110110111110001000101110100000011100101001011211212112221121211122221221211121222221122222121121111121221211112221211111111111111111111", "positions_angstrom": [[4.58, 8.603, 9.667], [8.443, 6.073, 7.946], [8.229, 2.971, 11.873], [5.75, 0.729, 15.639], [9.724, 2.888, 8.427], [2.887, 0.908, 8.132], [4.263, 3.494, 7.099], [10.034, 6.24, 5.936], [0.752, 9.338, 10.217], [5.464, 10.198, 12.0], [4.219, 4.968, 6.433], [9.44, 6.507, 10.482], [3.456, 1.822, 9.344], [4.633, 6.308, 11.026], [2.429, 7.05, 14.522], [7.697, 0.242, 5.957], [1.694, 2.487, 11.846], [8.454, 5.959, 6.313], [8.497, 0.412, 11.694], [3.132, 5.623, 14.853], [5.054, 5.713, 12.543], [3.634, 6.554, 8.294], [2.22, 6.694, 6.13], [2.807, 1.749, 12.812], [1.938, 1.7, 7.045], [7.77, 4.581, 5.722], [6.352, 8.117, 6.216], [4.83, 7.526, 6.072], [5.869, 4.345, 12.146], [5.122, 9.994, 10.368], [7.551, 4.733, 10.043], [3.028, 2.708, 6.343], [8.914, 8.818, 9.086], [8.862, 5.46, 9.384], [8.655, 2.882, 7.24], [9.27, 1.937, 9.658], [5.686, 6.722, 13.639], [3.652, 5.238, 13.314], [2.29, 2.157, 10.364], [9.195, 1.765, 11.295], [7.491, 9.409, 8.6], [9.236, 10.458, 5.513], [0.541, 7.594, 8.031], [1.992, 8.906, 11.122], [6.641, 9.567, 5.484], [3.904, 3.24, 8.692], [10.012, 4.357, 9.062], [6.696, 9.858, 9.917], [6.643, 8.289, 7.799], [3.91, 7.144, 9.816], [7.423, 4.335, 11.636], [3.17, 9.992, 11.156], [7.672, 0.173, 7.591], [7.877, 8.151, 11.972], [0.144, 10.117, 7.798], [0.609, 8.67, 5.63], [5.844, 3.1, 6.928], [0.024, 8.908, 8.879], [0.727, 7.261, 6.43], [7.322, 1.73, 5.405], [8.843, 6.889, 12.025], [1.48, 4.058, 12.03], [2.423, 7.404, 10.532], [1.306, 0.767, 5.873], [0.179, 10.134, 6.168], [7.246, 0.071, 15.483], [0.671, 2.4, 7.846], [8.041, 5.546, 12.489], [3.73, 6.478, 6.697], [7.495, 7.1, 5.67], [4.74, 0.999, 9.872], [7.357, 3.101, 6.311], [8.274, 0.168, 18.34], [2.375, 5.308, 19.612], [7.466, 7.132, 23.167], [1.25, 3.637, 19.456], [8.097, 3.683, 17.84], [8.614, 1.883, 23.595], [8.299, 1.216, 15.99], [8.94, 3.634, 21.782], [0.152, 10.462, 17.695], [4.453, 8.787, 16.243], [3.364, 5.379, 23.593], [0.966, 3.63, 21.589], [0.927, 8.882, 23.548], [0.982, 0.139, 19.524], [9.098, 1.873, 17.676], [8.615, 8.881, 23.595], [6.553, 3.609, 19.464], [6.215, 3.635, 21.582], [4.021, 8.703, 18.227], [3.979, 1.917, 18.214], [1.247, 7.192, 19.407], [7.466, 3.632, 23.169], [3.37, 8.886, 23.592], [6.174, 8.884, 23.536], [4.806, 8.885, 22.062], [0.176, 4.152, 17.72], [10.058, 8.883, 22.073], [3.369, 1.883, 23.591], [7.676, 5.353, 19.779], [3.685, 3.632, 21.774], [7.838, 6.891, 17.669], [2.648, 3.595, 17.668], [10.326, 8.909, 19.913], [3.69, 7.133, 21.782], [5.158, 3.585, 17.972], [4.805, 1.884, 22.062], [7.469, 0.131, 23.168], [0.925, 1.884, 23.55], [10.057, 1.884, 22.074], [2.219, 3.631, 23.172], [6.602, 0.17, 19.527], [5.037, 0.119, 18.207], [8.938, 7.136, 21.777], [6.169, 5.383, 23.539], [2.219, 7.132, 23.173], [6.216, 7.131, 21.58], [0.968, 7.135, 21.588], [5.076, 5.382, 19.884], [3.689, 0.135, 21.775], [2.341, 9.16, 19.302], [2.357, 1.753, 19.402], [2.224, 0.132, 23.174], [10.128, 6.896, 12.962], [6.522, 7.027, 19.506], [0.204, 1.805, 11.917], [10.336, 1.973, 19.709], [5.072, 1.936, 19.961], [0.921, 5.387, 23.54], [1.11, 9.585, 15.333], [8.612, 5.385, 23.592], [4.803, 5.382, 22.064], [3.892, 5.359, 18.146], [6.173, 1.885, 23.536], [5.101, 8.711, 19.946], [10.362, 5.369, 19.948], [9.11, 5.411, 18.323], [7.606, 8.733, 19.531], [8.942, 0.132, 21.782], [0.968, 0.132, 21.593], [6.217, 0.132, 21.582], [8.9, 8.768, 17.957], [10.053, 5.386, 22.068], [6.019, 7.378, 15.68], [7.365, 9.782, 12.301], [3.546, 9.92, 14.084], [4.264, 5.653, 16.01], [7.574, 1.951, 19.641], [2.126, 8.766, 14.262], [5.274, 7.024, 17.927], [1.318, 3.612, 16.44], [4.235, 10.418, 15.632], [1.458, 6.093, 12.421], [1.597, 8.585, 12.616], [3.792, 0.328, 12.603], [1.197, 0.457, 16.3], [7.302, 9.93, 14.031], [10.335, 7.159, 17.986], [0.492, 2.078, 16.29], [7.513, 9.152, 16.398], [1.912, 4.603, 15.181], [2.986, 0.762, 16.652], [2.729, 7.092, 17.984]]}, "structure_after_r2SCAN": {"cell_angstrom": [10.5, 10.5, 29.0], "elements": "O O O O Si O Si O O O O O Si O O Si Si Si O Si Si O O O Si O Si O O Si O O O Si O O O O O Si Si O O Si O O O O O Si Si O O O O O O Si Si O Si O O O Si Si O O Si O O Si O O Hf Hf O O O O O O O O O Hf Hf O Hf O Hf Hf Hf Hf O O Hf O Hf O O O O O O O O Hf Hf O Hf Hf Hf O O O Hf O O O O O O Hf O Hf O O O O O O Hf Hf O O O Hf O O O O Hf Hf Gd Al O O O Al O Al Al Gd O Al Al O O O O O O O", "tags": "10110000110111101011100100001110110111110001000101110100000011100101001011211212112221121211122221221211121222221122222121121111121221211112221211111111111111111111", "positions_angstrom": [[4.607, 8.54, 9.727], [8.443, 6.073, 7.946], [8.293, 2.959, 11.865], [5.675, 0.467, 15.644], [9.724, 2.888, 8.427], [2.887, 0.908, 8.132], [4.263, 3.494, 7.099], [10.034, 6.24, 5.936], [0.734, 9.327, 10.225], [5.434, 10.156, 12.016], [4.219, 4.968, 6.433], [9.482, 6.435, 10.548], [3.469, 1.814, 9.344], [4.548, 6.176, 10.991], [2.351, 6.817, 14.42], [7.697, 0.242, 5.957], [1.666, 2.356, 11.873], [8.454, 5.959, 6.313], [8.433, 0.385, 11.665], [3.032, 5.377, 14.758], [4.966, 5.534, 12.475], [3.634, 6.554, 8.294], [2.22, 6.694, 6.13], [2.754, 1.617, 12.871], [1.938, 1.7, 7.045], [7.77, 4.581, 5.722], [6.352, 8.117, 6.216], [4.83, 7.526, 6.072], [5.847, 4.211, 12.071], [5.119, 9.962, 10.372], [7.551, 4.727, 10.032], [3.028, 2.708, 6.343], [8.913, 8.802, 9.09], [8.863, 5.456, 9.379], [8.655, 2.882, 7.24], [9.258, 1.929, 9.646], [5.574, 6.553, 13.573], [3.591, 4.994, 13.24], [2.344, 2.134, 10.409], [9.188, 1.704, 11.268], [7.491, 9.409, 8.6], [9.236, 10.458, 5.513], [0.541, 7.594, 8.031], [1.969, 8.86, 11.107], [6.641, 9.567, 5.484], [3.904, 3.24, 8.692], [10.012, 4.357, 9.062], [6.697, 9.829, 9.934], [6.643, 8.289, 7.799], [3.898, 7.099, 9.807], [7.415, 4.273, 11.607], [3.15, 9.937, 11.159], [7.672, 0.173, 7.591], [7.83, 8.09, 11.937], [0.144, 10.117, 7.798], [0.609, 8.67, 5.63], [5.844, 3.1, 6.928], [0.024, 8.908, 8.879], [0.727, 7.261, 6.43], [7.322, 1.73, 5.405], [8.79, 6.834, 12.064], [1.357, 3.907, 12.092], [2.399, 7.381, 10.476], [1.306, 0.767, 5.873], [0.179, 10.134, 6.168], [7.189, -0.143, 15.467], [0.671, 2.4, 7.846], [7.964, 5.496, 12.495], [3.73, 6.478, 6.697], [7.495, 7.1, 5.67], [4.739, 0.956, 9.853], [7.357, 3.101, 6.311], [8.257, -0.141, 18.335], [2.338, 5.01, 19.529], [7.46, 6.84, 23.072], [1.218, 3.354, 19.373], [8.053, 3.427, 17.803], [8.608, 1.591, 23.5], [8.21, 0.999, 16.035], [8.934, 3.342, 21.687], [0.095, 10.171, 17.648], [4.37, 8.511, 16.198], [3.358, 5.087, 23.497], [0.96, 3.338, 21.494], [0.921, 8.59, 23.452], [0.952, -0.154, 19.448], [9.029, 1.594, 17.699], [8.609, 8.589, 23.5], [6.512, 3.34, 19.362], [6.209, 3.343, 21.487], [3.963, 8.405, 18.17], [3.933, 1.629, 18.148], [1.196, 6.912, 19.331], [7.46, 3.341, 23.073], [3.364, 8.594, 23.496], [6.168, 8.592, 23.441], [4.8, 8.593, 21.967], [0.138, 3.9, 17.674], [10.052, 8.591, 21.978], [3.363, 1.591, 23.496], [7.635, 5.08, 19.71], [3.679, 3.341, 21.679], [7.783, 6.616, 17.609], [2.595, 3.297, 17.61], [10.305, 8.626, 19.856], [3.684, 6.841, 21.687], [5.102, 3.304, 17.895], [4.799, 1.593, 21.966], [7.463, -0.161, 23.073], [0.919, 1.592, 23.455], [10.051, 1.592, 21.979], [2.213, 3.339, 23.077], [6.554, -0.136, 19.444], [4.974, -0.179, 18.16], [8.932, 6.844, 21.682], [6.163, 5.092, 23.444], [2.213, 6.841, 23.078], [6.21, 6.839, 21.485], [0.962, 6.844, 21.493], [5.044, 5.09, 19.8], [3.683, -0.156, 21.68], [2.299, 8.871, 19.236], [2.319, 1.459, 19.328], [2.218, -0.16, 23.078], [10.04, 6.814, 13.058], [6.478, 6.737, 19.422], [0.203, 1.623, 11.875], [10.307, 1.681, 19.661], [5.049, 1.659, 19.878], [0.916, 5.095, 23.445], [1.04, 9.305, 15.316], [8.606, 5.094, 23.496], [4.797, 5.09, 21.969], [3.833, 5.07, 18.059], [6.167, 1.594, 23.44], [5.069, 8.422, 19.872], [10.328, 5.08, 19.877], [9.065, 5.141, 18.263], [7.554, 8.434, 19.456], [8.936, -0.159, 21.687], [0.962, -0.16, 21.498], [6.211, -0.16, 21.487], [8.843, 8.491, 17.882], [10.047, 5.094, 21.972], [5.976, 7.078, 15.634], [7.332, 9.727, 12.254], [3.474, 9.718, 14.058], [4.156, 5.399, 15.943], [7.526, 1.668, 19.502], [2.062, 8.54, 14.216], [5.2, 6.736, 17.871], [1.252, 3.341, 16.384], [4.169, 10.15, 15.612], [1.313, 5.985, 12.257], [1.54, 8.474, 12.573], [3.75, 0.21, 12.632], [1.124, 0.191, 16.254], [7.324, 9.832, 13.987], [10.276, 6.89, 17.949], [0.426, 1.804, 16.297], [7.474, 8.92, 16.352], [1.834, 4.362, 15.152], [2.918, 0.479, 16.63], [2.676, 6.805, 17.939]]}, "run_times": ["melt and quench of 2 cells with the learned potential PET-MAD, 64 runs (164 atoms): 2,095 to 5,584 s each on 4 vCPUs (AMD EPYC, Intel Xeon).", "r²SCAN relaxation in VASP, 128 runs (164 atoms): 663 to 18,390 s each on 16 vCPUs (AMD EPYC, Intel Xeon).", "HSE06 single point in VASP, 4 runs (164 atoms): 1,049 to 1,639 s each on 16 vCPUs (AMD EPYC, Intel Xeon)."]}